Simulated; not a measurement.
{"formula": "Yb5Si4", "space_group": "Pnma", "property": "plasma frequency and Fermi velocity", "method": {"name": "r²SCAN", "program": "The DFT code and BoltzTraP2 26.3.1", "known_error": "In our tests on 28 metals, its plasma frequencies missed the measured ones by 13% in the median and were mostly too high, most of all in the magnets Fe and FeSn, at 1.7 and 2.6 times the measured."}, "notes": ["BoltzTraP2 interpolated the bands from 810 irreducible k-points. The sums over the Fermi surface are at 300 K, without spin–orbit coupling. The plasma frequency is Drude's, unscreened. All electrons are taken to have one mean free path λ, which isn't calculated. Correlations that make electrons heavier are left out.", "These are the figures of the magnetic order that is given, and can change much with that order.", "The remaining notes are on the crystal's structure and ground state.", "r²SCAN binds trivalent Yb too weakly, by about 0.6 eV for each Yb atom beyond its usual error, and divalent YbCl₂ by 0.4, in our tests against measurement. It also puts Yb's filled 4f levels too high, which narrows the gap of a compound of divalent Yb or closes it."], "caution": "The crystal's structure or ground state is in some doubt; see the notes after the results.", "values": {"plasma_frequency_eV": 0.44, "rms_fermi_velocity_1e5_m_per_s": 0.26, "resistivity_times_mean_free_path_1e-16_ohm_m2": 90.1, "lowest_plasma_frequency_eV": 0.42, "highest_plasma_frequency_eV": 0.46, "resistivity_times_mean_free_path_along_best_axis_1e-16_ohm_m2": 79.9, "resistivity_times_mean_free_path_along_worst_axis_1e-16_ohm_m2": 103, "spin_polarisation_of_current_percent": -68}, "structure": {"cell": {"a": 7.325, "b": 14.81, "c": 7.715}, "sites": [["Yb", "4c", 0.145, 0.25, 0.0109], ["Yb", "8d", 0.0292, 0.5966, 0.6858], ["Yb", "8d", 0.1839, 0.6219, 0.177], ["Si", "4c", 0.0221, 0.25, 0.6012], ["Si", "4c", 0.2547, 0.25, 0.3795], ["Si", "8d", 0.1439, 0.0401, 0.9719]], "relaxed_in": "r²SCAN", "starting_structure": "a measured one from the Crystallography Open Database"}, "ground_state": {"method": "r²SCAN", "program": "dft", "energy_above_hull_meV_per_atom": 0, "magnetic_order": "ferromagnetic", "kind_of_order_is_decided_in_this_method": false}, "notes_on_the_results": {"notes": ["The plasma frequency is 0.46 eV along a, 0.44 along c and 0.42 along b, with a root mean square of 0.44.", "The resistivity times λ is 79.9 × 10⁻¹⁶ Ω m² along a, 90.2 along c and 103 along b, with a harmonic mean of 90.1.", "The mean plasma frequency is 0.18 eV for the majority spin and 0.40 eV for the minority spin, which add in squares. In these sums the two spins have 0.02 and 2.59 states per eV and atom, with root-mean-square velocities of 1.09 and 0.24 × 10⁵ m/s. With one relaxation time, the current's spin polarisation is 68%, in favour of the minority spin.", "The remaining notes are on the crystal's structure and ground state.", "Learned potentials relaxed some other structures of this formula and put them higher, and DFT didn't calculate them, so one may still be lower.", "The magnetic order is undecided, since the lowest states are too close to rank with confidence. DFT often gives a metal weak moments that the real one lacks, so this one's may not be real.", "Spin–orbit coupling takes the ground state's density of states at the Fermi level from 2.20 to 3.74 per eV per atom. So large a change may come from a sharp peak, and is then unreliable.", "Spin–orbit coupling takes the ground state's largest spin moment from 0.37 to 0.24 μB."]}, "run_times": {"this_property": ["r²SCAN single point with band energies, 26 runs (36 atoms, 120 k-points, spin-polarised): from 2.7 min to 7.7 min (both of those: bands at 108 k-points) on 16 vCPUs, summing to 2.2 h.", "BoltzTraP2, band interpolation and Boltzmann transport, 5 runs (36 atoms): from 4 s (89 bands, 27 irreducible k-points) to 17 s (91 bands, 810 irreducible k-points) on 4 vCPUs (AMD EPYC), summing to 40 s.", "Together these used 35 vCPU-hours."]}}